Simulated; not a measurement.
{"formula": "Rb3PdH5", "space_group": "P4/mbm", "property": "point defect", "of": {"defect": "interstitial H"}, "method": {"name": "HSE06 supercell at one k-point, with the atoms held where r²SCAN left them after a search in PBEsol, and corrected for its size", "program": "VASP 6.6.1, with our DFT code for the band gap and the permittivities, and pydefect 0.10.1 for the correction", "known_error": "Hydrogen's levels were 0.09 eV from measured ones on average in eight semiconductors, though in wide gaps it came out deep where a shallow state is also seen."}, "notes": ["Charges from +1 to −1 were calculated, in a supercell of 54 atoms whose images lie 9.8 Å apart. There, at one mean-value k-point, away from Γ, VASP relaxed 13 defect structures with PBEsol, and then, with r²SCAN, the best at each charge that the defect held. A relaxation stops, often at its first step in the second functional, once it is predicted to gain under 4 meV more in the first or 8 meV in the second, and that gain is counted. One that runs out of steps may have up to 50 meV left. The size correction (after Kumagai and Oba) uses a static permittivity of 7.9 to 8.9 by axis.", "Only its likeliest places were calculated, so a lower one may have been missed. Only the nearest neighbours are listed, so longer bonds may be left out.", "In such a compound of Pd, HSE06's gap may be too wide as well as too narrow, and the levels' depths err with it.", "The remaining notes are on the crystal's structure and ground state.", "The gap in r²SCAN is typically 20 to 30% too narrow, by our tests."], "values": {"host_band_gap_eV": 3.8, "stable_charges": [1, -1], "further_charges_may_be_stable": true, "transition_levels": [{"charges": "+1/-1", "above_valence_band_eV": 2.46, "below_conduction_band_eV": 1.34}]}, "structure": {"cell": {"a": 7.727, "c": 6.024}, "sites": [["Rb", "2a", 0, 0, 0], ["Rb", "4h", 0.1841, 0.6841, 0.5], ["Pd", "2d", 0, 0.5, 0], ["H", "2b", 0, 0, 0.5], ["H", "8k", 0.3922, 0.8922, 0.1911]], "relaxed_in": "r²SCAN", "starting_structure": "a measured one, of the deuterated compound, from the Crystallography Open Database"}, "ground_state": {"method": "r²SCAN", "program": "our DFT code", "energy_above_hull_meV_per_atom": 0, "magnetic_order": "none"}, "notes_on_the_results": {"notes": ["VASP then ran HSE06 on three of the defect's structures and on the perfect cell, with the atoms held. Those are the states that were stable in r²SCAN or might become so, and the hybrid hasn't tested any other charge. The valence-band top is the perfect cell's highest level, moved by r²SCAN's step from its k-point to the true top, and the gap of 3.8 eV is HSE06's by our DFT code.", "As the Fermi level rises through the gap, the defect's charge goes from +1 to −1. (+1/−1) lies 2.46 eV above the valence-band top and 1.34 eV below the conduction-band bottom. It takes more than one electron at once, but there the charge 0 lies 0.06 eV higher, so near that a negative U isn't shown.", "Counting from the valence-band top, the study from r²SCAN's energies, in the same gap, has (+1/0) at 2.29 eV; (0/−1) at 2.42 eV.", "At a charge of −1, it has 1 Pd at 1.82 Å. At a charge of +1, it has 1 H at 0.75 Å."]}, "run_times": {"this_property": ["Our DFT code, r²SCAN single point (18 atoms, 36 k-points): 14 s on 4 vCPUs (Intel Xeon).", "Our DFT code, HSE06 single point with band energies (18 atoms, 3×3×3 k-mesh, bands at 2 k-points): 23 s on 16 vCPUs (AMD EPYC).", "Our DFT code, r²SCAN single point with band energies (18 atoms, 54 k-points, bands at 4 k-points): 17 s on 4 vCPUs (Intel Xeon).", "Our DFT code, r²SCAN DFPT Γ-point phonons, permittivity and Born charges with their ground state (18 atoms, 36 k-points, further k-points of its own for the field's response): 17 s on 16 vCPUs (AMD EPYC).", "pydefect, finite-size charge corrections, 15 runs: 1 to 2 s each on 4 vCPUs (AMD EPYC), summing to 29 s.", "Its runs, timed or not, include those on the perfect crystal, and the semilocal search for the defect's structures."]}}